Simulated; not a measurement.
{"formula": "MnGeCl4", "space_group": "C2/m", "property": "relaxed structure and formation energy", "method": {"name": "r²SCAN+U+rVV10 (U = 1.7 eV on Mn)", "program": "dft", "known_error": "On oxides and halides with a U in our tests, it missed measured formation enthalpies by 0.03 eV per atom and volumes by 2% on average. Its competing phases and elements may have used any of our builds. Put on one zero, their energies agreed within 0.13 meV per atom in nine of ten, but about one magnetic run in fifty ended in another state."}, "notes": ["A learned potential took the relaxation's first steps, and DFT finished it. No distortion of lower symmetry was looked for, except any that an order of spins or orbitals brings, so the crystal may be unstable against one.", "The hull is built from a list of measured and predicted phases of these elements, in the same method. Most of those were relaxed by a learned potential and then loosely by DFT, which in a few left the potential's cell as it was.", "The energies of the metals with a U, and of O₂, F₂ and Cl₂, each have a shift that is fitted to measured formation enthalpies.", "A label such as Cl1 counts that element's sites, in the structure's order.", "The formation energy is relative to Mn's fitted energy, diamond Ge and Cl₂'s fitted energy.", "Our list of phases has no other structure of this formula, so none was compared.", "Its gap is called direct or indirect in the zone of the magnetic cell, which is twice as large as the crystal's primitive cell and folds its bands.", "In our tests on five chlorides and bromides, the gap in r²SCAN with a U was up to 1.5 eV too narrow.", "r²SCAN+U+rVV10 can choose the wrong magnetic order, or give one to a crystal that really has none."], "caution": "Some of these results are doubtful; see the notes after them.", "structure": {"cell": {"a": 11.806, "b": 3.766, "c": 6.627, "beta": 100.91}, "sites": [["Mn", "2a", 0, 0, 0], ["Ge", "2d", 0, 0.5, 0.5], ["Cl", "4i", 0.1245, 0, 0.3587], ["Cl", "4i", 0.38, 0, 0.1156]], "relaxed_in": "r²SCAN+U+rVV10 (U = 1.7 eV on Mn)", "before_relaxation": {"source": "a calculated one from the Alexandria database", "space_group": "C2/m", "cell": {"a": 13.084, "b": 3.81, "c": 6.69, "beta": 102.22}, "sites": [["Mn", "2a", 0, 0, 0], ["Ge", "2d", 0, 0.5, 0.5], ["Cl", "4i", 0.1121, 0, 0.3609], ["Cl", "4i", 0.3918, 0, 0.1099]]}}, "values": {"formation_energy_eV_per_atom": -1.214, "energy_above_hull_meV_per_atom": 48, "band_gap_eV": 3.37, "gap_is_direct": false, "least_direct_gap_eV": 3.41, "density_g_per_cm3": 3.09, "volume_Å3_per_atom": 24.11, "magnetic_order": "antiferromagnetic", "kind_of_order_is_decided_in_this_method": false, "net_moment_μB_per_formula_unit": 0.0, "dimensions_of_bonding": 2, "is_polar": false, "nearest_neighbours_Å": {"Mn–Cl": 2.55, "Ge–Cl": 2.66}, "neighbours": {"Mn": "6 Cl (2 at 2.55 and 4 at 2.56 Å) [MnCl₆ octahedron, angles 85 to 95°]", "Ge": "6 Cl (4 at 2.66 and 2 at 2.67 Å) [GeCl₆ octahedron, angles 84 to 96°]", "Cl1": "1 Mn at 2.55 Å and 2 Ge at 2.66 Å", "Cl2": "2 Mn at 2.56 Å and 1 Ge at 2.67 Å"}, "shortest_distances_of_other_pairs_Å": {"Mn–Mn": 3.77, "Ge–Ge": 3.77, "Mn–Ge": 3.81}, "lowest_mixture_of_other_formulas": [{"formula": "MnCl2", "space_group": "R-3m", "share_of_atoms": 0.5, "formation_energy_eV_per_atom": -1.635, "structure_is_from": "the Materials Project"}, {"formula": "GeCl4", "space_group": "P2_1/c", "share_of_atoms": 0.417, "formation_energy_eV_per_atom": -1.065, "structure_is_from": "the Materials Project"}, {"formula": "Ge", "share_of_atoms": 0.083}], "energy_above_that_mixture_meV_per_atom": 48}, "notes_on_the_results": {"notes": ["Through its 6 Cl, Mn shares edges with 2 Mn and 4 Ge. Through its 6 Cl, Ge shares edges with 4 Mn and 2 Ge.", "The strongest bonds, judged by their lengths, form layers, and the shortest contact between those is Cl–Cl at 3.68 Å.", "The magnetic order is undecided, since the lowest states are too close to rank with confidence.", "The gap depends on the order: in r²SCAN+U+rVV10 and on the same k-points, another state, with a net moment of 5.0 μB per formula unit, has a gap that is 0.07 eV narrower.", "Occupations of the d shells' natural orbitals, out of 1 for each spin, with U = 1.7 eV on Mn: Mn, majority 1.00 × 5 and minority 0.09 × 2, 0.03, 0.02 × 2."]}, "run_times": {"relaxation_and_ground_state": ["The learned potential PET-OMat, first guess at the structure, which DFT may not use (6 atoms): 10 s on 4 vCPUs (AMD EPYC).", "r²SCAN+U+rVV10 single point, 11 runs (spin-polarised): from 4 s (6 atoms, 48 k-points, light settings) to 29 s (12 atoms, 64 k-points, light settings) on 4 vCPUs, summing to 1.8 min.", "r²SCAN+U+rVV10 single point, 2 runs (12 atoms, 24 k-points, spin-polarised, light settings): 6 to 7 s each on 16 vCPUs.", "r²SCAN+U+rVV10 relaxation, 2 runs (6 atoms, 72 k-points, spin-polarised): 7 s (2 steps) and 16 s (8 steps) on 4 vCPUs (Intel Xeon 6975P-C).", "r²SCAN+U+rVV10 relaxation, 2 runs (6 atoms, 288 k-points, spin-polarised, 2 steps): 3 s each on one H100 GPU.", "r²SCAN+U+rVV10 relaxation (12 atoms, 144 k-points, spin-polarised, 2 steps): 8 s on 16 vCPUs (AMD EPYC).", "r²SCAN+U+rVV10 single point with band energies (12 atoms, 144 k-points, bands at 99 k-points, spin-polarised): 19 s on 16 vCPUs (AMD EPYC).", "r²SCAN+U+rVV10 single point with band energies (12 atoms, 144 k-points, bands at 14 k-points, spin-polarised): 20 s on 4 vCPUs (Intel Xeon 6975P-C).", "Together these used 21 vCPU-minutes and 7 s of an H100."]}}